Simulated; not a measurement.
{"formula": "LiRhP2O7", "space_group": "P2_1", "property": "refractive index and optical absorption", "method": {"name": "r²SCAN by independent particles, moved to HSE06's gap, without excitons, local fields, phonons or spin–orbit coupling", "program": "dft", "known_error": "In our tests on 54 crystals with direct gaps over 1.2 eV, it missed the refractive index measured below the gap by 3% on average, while Abbe numbers were about a quarter too high, and absorption near the edge was often only half the measured."}, "notes": ["If this gap lies between the filled and the empty d levels of Rh, excitations within that shell can absorb light far below it.", "The onsets share the error of HSE06's gap. In our tests on 13 compounds of Ru, Rh or Os without moments, to which it gave under 2.3 eV, HSE06's gap was always wider than the measured one, by 0.35 eV on average.", "Coordinates of k are in the reciprocal axes of the conventional cell.", "The remaining notes are on the crystal's structure and ground state.", "In our tests on compounds of Rh, Ir, Pd, Pt or Au with oxygen or a halogen, the gap in r²SCAN was typically 30 to 50% narrower than HSE06's, which may itself be too wide."], "values": {"refractive_index_at_long_wavelengths": 1.79, "electronic_permittivity": 3.21, "refractive_index_at_589_nm": 1.83, "refractive_index_at_589_nm_by_polarisation": {"at 49° from c": 1.78, "along b": 1.84, "at 31° from a": 1.87}, "birefringence_at_long_wavelengths": 0.072, "birefringence_at_589_nm": 0.092, "abbe_number": 26, "onset_of_direct_absorption_at_1_per_μm_eV": 3.71, "onset_above_band_gap_eV": 0.13, "onset_of_direct_absorption_at_10_per_μm_eV": 4.11, "direct_absorption_at_589_nm_per_μm": 0, "efficiency_of_an_ideal_solar_cell_0.5_μm_thick_by_direct_absorption_percent": 0.5}, "structure": {"cell": {"a": 4.786, "b": 8.089, "c": 6.989, "beta": 108.57}, "sites": [["Li", "2a", 0.18, 0, 0.1803], ["Rh", "2a", 0.2141, 0.6356, 0.2237], ["P", "2a", 0.2076, 0.9205, 0.5865], ["P", "2a", 0.4029, 0.3157, 0.024], ["O", "2a", 0.0692, 0.449, 0.3571], ["O", "2a", 0.1306, 0.8328, 0.384], ["O", "2a", 0.1965, 0.1678, 0.9823], ["O", "2a", 0.2423, 0.4811, 0.0033], ["O", "2a", 0.3807, 0.0786, 0.5851], ["O", "2a", 0.3894, 0.8219, 0.1011], ["O", "2a", 0.4106, 0.7897, 0.7448]], "relaxed_in": "r²SCAN", "starting_structure": "a guess, made by putting other elements into another crystal's structure, and relaxing or resizing it with learned potentials"}, "ground_state": {"method": "r²SCAN", "program": "dft", "energy_above_hull_meV_per_atom": 0, "magnetic_order": "none"}, "notes_on_the_results": {"notes": ["Every transition is moved up by 1.66 eV, which makes the least direct gap 3.68 eV, as in HSE06. The band gap in HSE06 is 3.58 eV, and without phonons nothing is absorbed between the two.", "The transition across r²SCAN's least direct gap, at a point near k = (0.29, 0, 0.29), is weak: its Kane energy 2|p|²/m is 0.05 eV, as a mean over polarisations. No transition at that point up to 3.0 eV higher has a mean Kane energy of 1 eV.", "Some polarisation reaches 1 per μm at 3.69 eV, and at 3.80 eV all of them do, a spread of 0.11 eV. The first polarisation lies along b and the last at 53° from a, 90° apart.", "Up to 11 eV, the mean ε₂, smoothed by 0.1 eV, has peaks of 1.4 at 4.5 eV and 3.1 at 7.0 eV."]}, "run_times": {"this_property": ["HSE06 single point with band energies (22 atoms, 40 k-points, bands at 6 k-points): 47 s on 16 vCPUs (Intel Xeon).", "r²SCAN single point with independent-particle optics (22 atoms, 72 k-points, 36-point k-mesh for the optics, 141 bands, k·p interpolation between the k-points): 77 s on 4 vCPUs (AMD EPYC).", "r²SCAN single point with independent-particle optics (22 atoms, 72 k-points, 1 k-point for the optics, 41 empty bands): 42 s on 4 vCPUs (AMD EPYC).", "Together these used 20 vCPU-minutes."]}}